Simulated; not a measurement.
{"material": "amorphous Ge₂₀Te₅₁Se₂₉", "family": "selector and phase-change alloys", "design": {"base": "Te", "second": "Ge", "second_percent": 20, "third": "Se", "third_percent": 29, "fourth": null, "fourth_percent": 0}, "nominal_atomic_percent": {"Ge": 20.0, "Se": 29.0, "Te": 51.0}, "method": "A learned potential (a NEP) cooled 6 melts of about 100 atoms (starting temperature 1200 K) at 0.7 K/ps, under 0.3 GPa, and another, PET-MAD, annealed them. r²SCAN+rVV10 then relaxed each glass's atoms and volume at 0 K. The melts were cooled under a load, which was chosen to bring six trial glasses near their measured densities. So fast a quench leaves more disorder than a real glass has, and the composition may really crystallise or unmix. The cells were relaxed in r²SCAN+rVV10 at one k-point, without spin, first by VASP and then more tightly by our DFT code, which moved a cell's atoms by up to 1.40 Å. The density, the neighbours, the spectrum and HSE06's levels are our DFT code's, of the cells as it left them. The moduli, the formation energy and any dielectric constant are VASP's, of the cells as VASP had left them. A cell counts as relaxed if no force is over 0.15 eV/Å. A learned potential proposes how the ions follow a strain or a field, and directions in which it slides are pinned. That can leave one cell's modulus a fifth too high. The moduli are Voigt's averages, an upper bound. Neighbours are counted within 0.4 Å of the sum of their covalent radii but not across four-membered rings, and their means are over the atoms. The mean bond length averages each kind of bond's median. The formation energy is from the elements' crystals and molecules, whose runs had their own cutoff and k-meshes, with no correction. The electrons' responses are plain r²SCAN's. The spectrum is our DFT code's, of independent electrons on a 2×2×2 mesh, with the empty bands raised by HSE06's shift. Tauc's line is fitted where α is 100,000 to 400,000 per cm. The index is at 1550 nm, from that spectrum alone. The index leaves out the defects' absorption, below the Tauc gap or under 0.25 eV in r²SCAN. From that cut up to the foot of the range of Tauc's fit, or to 0.2 eV above the cut if that is higher, ε₂ is capped by a curve of Tauc's form, (1 − cut/E)², which is scaled to meet the spectrum there, so that ε₂ falls to zero with no step. That shape is a choice. The index's standard error holds the cut and the cap still. A nearly gapless cell's index can be a fifth from the others'. The gap between a cell's HSE06 levels is left out where its gap at Γ in r²SCAN+rVV10 is under 0.25 eV, as such a cell may have a lower state with spin. In plain r²SCAN the mean gap of the cells whose HSE06 gaps are given is 0.60 eV at Γ, but 0.51 eV on the spectrum's mesh, so a gap at Γ can overstate a cell's band gap.", "check_against_measurements": {"summary": "Against measurements on chalcogenide films and glasses, this method's mean error, and its root-mean-square error in a change, were: density 3% low and 4% (32 cases, and 1 with no value); Young's modulus 14% low and 20% (32 cases); index 7% high and 11% (18 cases); dielectric constant κ 4% high and 24% (8 cases, and 2 with no value); Tauc gap 22% low and 29% (27 cases). Over amorphous materials of all sorts, they were 1% high and 2% for 50 bond lengths, and 1% high and 13% for 53 coordination numbers. Between like materials the Tauc gap did no better than predicting no change. There were too few cases to judge dielectric constant κ. No formation energy or thermal conductivity was compared. The check didn't have the cap on the spectrum, or our DFT code's relaxation, spectra and levels, so the errors with those are untested.", "properties": {"density": {"bar": "met", "least_change_taken_as_resolved": "10%"}, "Young's modulus": {"bar": "missed, with an error in a change of 20%, against a bar of 13% and 44% for predicting no change", "least_change_taken_as_resolved": "22%"}, "refractive index": {"bar": "missed, with an error in a change of 11%, against a bar of 3.5% and 22% for predicting no change", "least_change_taken_as_resolved": "13%"}, "mean bond length": {"bar": "missed, with an error in a change of 2.7% among films, against a bar of 2% and 22% for predicting no change", "least_change_taken_as_resolved": "4%"}, "mean coordination number": {"bar": "missed, with an error in a change of 13% (15% among films), against a bar of 10% and 69% for predicting no change", "least_change_taken_as_resolved": "17%"}}, "failed": {"Tauc gap, between like materials": "an error in a change of 29%, against a bar of 9% and 24% for predicting no change"}}, "density_g_per_cm3": {"mean": 5.021, "standard_error": 0.038, "cells": 6}, "youngs_modulus_gpa": null, "refractive_index": {"mean": 3.432, "standard_error": 0.052, "cells": 6}, "tauc_gap_ev": {"mean": 0.9, "standard_error": 0.035, "cells": 6}, "mean_coordination": {"mean": 2.46, "standard_error": 0.021, "cells": 6}, "mean_bond_length_angstrom": {"mean": 2.571, "standard_error": 0.005, "cells": 6}, "formation_energy_ev_per_atom": {"mean": -0.024, "standard_error": 0.004, "cells": 6}, "reuss_lower_bound_on_youngs_modulus_gpa": null, "neighbours": {"Ge": {"Ge": {"number": 0.067, "median_distance_angstrom": 2.514}, "Se": {"number": 2.475, "median_distance_angstrom": 2.385}, "Te": {"number": 1.408, "median_distance_angstrom": 2.617}}, "Se": {"Ge": {"number": 1.707, "median_distance_angstrom": 2.385}, "Se": {"number": 0.023, "median_distance_angstrom": 2.357}, "Te": {"number": 0.276, "median_distance_angstrom": 2.575}}, "Te": {"Ge": {"number": 0.552, "median_distance_angstrom": 2.617}, "Se": {"number": 0.157, "median_distance_angstrom": 2.575}, "Te": {"number": 1.425, "median_distance_angstrom": 2.792}}}, "spectrum": {"note": "Near and below the gap it includes the defect states that so fast a quench leaves. There one cell's transition can dominate, and so coarse a mesh can exaggerate it. Points that those lowest transitions dominate are left out.", "photon_energy_ev": [0.9, 1.4, 1.9, 2.4, 2.9, 3.4, 3.9], "epsilon_2": [0.916, 3.982, 8.132, 10.922, 11.573, 10.281, 8.481]}, "each_cells_hse06_gap_between_levels_at_gamma_ev": [null, 0.826, 0.925, 0.987, 1.153, 0.803], "hse06_shift_of_the_spectrum_ev": 0.377, "each_cells_refractive_index": [3.573, 3.409, 3.591, 3.335, 3.397, 3.272], "notes_on_the_results": {"why_null": "Values of youngs_modulus_gpa and reuss_lower_bound_on_youngs_modulus_gpa that aren't known to be sound are left out.", "remarks": ["Cell 1 gave no response to a field. As VASP had left it, its gap in r²SCAN is under 0.25 eV, which is too narrow for a finite field.", "Cell 3 gave no response to a field. As VASP had left it, its ε∞ was very uneven or far too large, as a level in the gap can make it, and is left out.", "Cell 4 gave no response to a field. As VASP had left it, its Born charges missed their sum rule by over 0.1 e an atom, as a stalled run's can, and it is left out.", "HSE06's highest filled and lowest empty levels at Γ may be a defect's.", "HSE06's shift is how much further apart it puts the six levels on each side of the gap, on average, than r²SCAN does.", "Tauc's line is fitted to the cells' mean r²SCAN spectrum of independent electrons, raised by HSE06's shift, where α is 100,000 to 400,000 cm⁻¹.", "The cells that have a spectrum have a mean density of 5.021 g/cm³.", "The index depends on the place and the shape of its cut. With a linear ramp from 0.2 eV below the cut to 0.2 eV above it, in place of the cap, it would be 3.493."]}, "run_times": ["melt and quench on a learned NEP in LAMMPS, and an anneal on PET-MAD-S 1.6, 6 runs (100 atoms): 719 to 939 s each on 4 vCPUs (AMD EPYC, Intel Xeon).", "r²SCAN+rVV10 relaxation in our DFT code, 6 runs (100 atoms): 99 to 373 s each on 8 vCPUs (AMD EPYC).", "r²SCAN optical spectrum and HSE06 levels in our DFT code, 6 runs (100 atoms): 121 to 208 s each on 16 vCPUs (AMD EPYC, Intel Xeon)."]}